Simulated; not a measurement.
{"formula": "Rb3Pb2Br3Cl4", "space_group": "Imm2", "property": "orbital make-up of the electronic states", "method": {"name": "r²SCAN+rVV10, with Löwdin's projections of the states", "program": "our DFT code", "known_error": "In our tests on 61 crystals, our DFT code and VASP agreed within 0.05 eV on a centre and 1 point on a share nine times in ten, but another choice of orbitals often changes a share by 10 to 60% of itself, and typically moves a centre by 0.1 eV, or by 0.3 for an early metal's d and 0.7 for a metal's p."}, "notes": ["Our DFT code projects the states on free atoms' orbitals, made orthogonal by Löwdin's method, and our own script averages over energy, so counts and shares are approximate.", "A shell's centre is the mean energy of the middle 80% of its filled states, over all its element's atoms, and its marks are the means around their 10% and 90% points. Its count includes its share of the bonds, so a formally empty shell has one too.", "Energies are from the valence-band top, and states are counted down to −17 eV. A shell may have gaps between its marks, so its centre is a mean and needn't be a level. Weight in a distant band can pull a mark far out, and the centre too.", "The shares of the highest filled and the lowest empty state are means over any states that are degenerate with them. Those within 0.3 eV can differ, since a flatter band nearby can outweigh that state.", "The rest of the states lies in shells that aren't named, such as most elements' outer s, or in no orbital, as between the atoms. Most metals' empty p shells aren't projected on, so their neighbours' counts and shares take in part of that weight.", "These states are calculated without spin–orbit coupling, which would split Br 4p, Pb 6p and Rb 4p.", "The remaining notes are on the crystal's structure and ground state.", "Without spin–orbit coupling, the gap in r²SCAN+rVV10 of a halide of Tl or Pb is typically about 10% too narrow.", "With spin–orbit coupling a gap in r²SCAN+rVV10 is usually too narrow, so it needn't be nearer the real one than the gap without."], "caution": "The crystal's structure or ground state is in some doubt; see the notes after the results.", "values": {"filled_shells": {"Rb 4p": {"electrons_per_atom": 6.0, "centre_eV": -10.24, "lower_mark_eV": -10.5, "upper_mark_eV": -10.1}, "Pb 6s": {"electrons_per_atom": 1.9, "centre_eV": -6.56, "lower_mark_eV": -8.9, "upper_mark_eV": -0.8}, "Pb 6p": {"electrons_per_atom": 1.4, "centre_eV": null, "lower_mark_eV": null, "upper_mark_eV": -2.0}, "Br 4p": {"electrons_per_atom": 5.5, "centre_eV": -2.1, "lower_mark_eV": -3.6, "upper_mark_eV": -1.1}, "Cl 3p": {"electrons_per_atom": 5.6, "centre_eV": -2.15, "lower_mark_eV": -3.3, "upper_mark_eV": -1.4}}, "shares_within_0.3_eV_of_the_valence_band_top_percent": {"Cl 3p": 34, "Br 4p": 33, "Pb 6s": 27, "Pb 6p": 4, "the rest": 2}, "shares_within_0.3_eV_of_the_conduction_band_bottom_percent": {"Pb 6p": 81, "Cl 3p": 3, "Br 4p": 2, "the rest": 13}, "shares_of_the_highest_filled_state_percent": {"Cl 3p": 36, "Br 4p": 32, "Pb 6s": 29, "Pb 6p": 2, "the rest": 1}, "shares_of_the_lowest_empty_state_percent": {"Pb 6p": 84, "Cl 3p": 2, "Br 4p": 1, "the rest": 14}}, "structure": {"cell": {"a": 5.846, "b": 26.974, "c": 5.644}, "sites": [["Rb", "2a", 0, 0, 0], ["Rb", "4d", 0, 0.1825, 0.0728], ["Pb", "4d", 0, 0.3898, 0.007], ["Br", "2b", 0, 0.5, 0.0164], ["Br", "4d", 0, 0.1028, 0.5594], ["Cl", "4d", 0, 0.2898, -0.15], ["Cl", "4d", 0, 0.4057, 0.5236]], "relaxed_in": "r²SCAN+rVV10", "starting_structure": "a calculated one from the Alexandria database"}, "ground_state": {"method": "r²SCAN+rVV10", "program": "our DFT code", "energy_above_hull_meV_per_atom": 77, "magnetic_order": "none"}, "notes_on_the_results": {"notes": ["Part of Pb 6p lies far down, among the s bands, which pull its lower mark down to −14.5 eV, and can pull its centre too, which comes out at −4.89 eV, so neither is given as a value.", "The highest energy at which Rb 4p holds most of the states is −10.05 eV, and the next band begins 1.75 eV above that.", "The remaining notes are on the crystal's structure and ground state.", "The crystal's relaxation moved far from the starting structure."]}, "run_times": {"this_property": ["Our DFT code, r²SCAN+rVV10 single point with density of states (12 atoms, 5×5×5 k-mesh, 10×10×10 k-mesh for the density of states): 2.1 min on 16 vCPUs (Intel Xeon)."]}}